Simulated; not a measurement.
{"formula": "Mg4Au2Sn", "space_group": "R-3m", "property": "orbital make-up of the electronic states", "method": {"name": "r²SCAN, with Löwdin's projections of the states", "program": "our DFT code", "known_error": "In our tests on 61 crystals, our DFT code and VASP agreed within 0.05 eV on a centre and 1 point on a share nine times in ten, but another choice of orbitals often changes a share by 10 to 60% of itself, and typically moves a centre by 0.1 eV, or by 0.3 for an early metal's d and 0.7 for a metal's p."}, "notes": ["Our DFT code projects the states on free atoms' orbitals, made orthogonal by Löwdin's method, and our own script averages over energy, so counts and shares are approximate.", "A shell's centre is the mean energy of the middle 80% of its filled states, over all its element's atoms, and its marks are the means around their 10% and 90% points. Its count includes its share of the bonds, so a formally empty shell has one too.", "Energies are from the Fermi level, and states are counted down to −12 eV, or −17 for Sn 5s and Sn 5p. A shell may have gaps between its marks, so its centre is a mean and needn't be a level. Weight in a distant band can pull a mark far out, and the centre too.", "Densities of states are of both spins, and are converged to about 5%, except beside narrow peaks and in dips. Those at the Fermi level are averaged over about 0.1 eV, so beside a steep edge they take in its tail.", "These states are calculated without spin–orbit coupling, which would split Au 5d and Sn 5p."], "caution": "Some of these results are doubtful; see the notes after them.", "structure": {"cell": {"a": 4.632, "c": 23.598}, "sites": [["Mg", "6c", 0, 0, 0.1308], ["Mg", "6c", 0, 0, 0.3889], ["Au", "6c", 0, 0, 0.2446], ["Sn", "3a", 0, 0, 0]], "relaxed_in": "r²SCAN", "starting_structure": "a calculated one from the Alexandria database"}, "values": {"filled_shells": {"Au 5d": {"electrons_per_atom": 9.8, "centre_eV": -5.16, "lower_mark_eV": -5.6, "upper_mark_eV": -4.5}, "Sn 5s": {"electrons_per_atom": 1.8, "centre_eV": -7.47, "lower_mark_eV": -9.4, "upper_mark_eV": -2.7}, "Sn 5p": {"electrons_per_atom": 4.0, "centre_eV": -2.9, "lower_mark_eV": -6.2, "upper_mark_eV": -0.7}}, "states_at_the_fermi_level_per_eV_per_atom": 0.32, "mean_states_per_eV_per_atom_in_ranges_from_the_fermi_level": {"−1.5 to 0 eV": 0.31, "−0.3 to 0 eV": 0.31, "0 to 0.3 eV": 0.29, "0 to 1.5 eV": 0.3}, "shares_at_the_fermi_level_percent": {"Sn 5p": 21, "Au 5d": 3, "Sn 5s": 3, "the rest": 73}, "states_at_the_fermi_level_per_eV_per_atom_of_its_element": {"Au 5d": 0.039, "Sn 5s": 0.062, "Sn 5p": 0.48}}, "ground_state": {"method": "r²SCAN", "program": "our DFT code", "energy_above_hull_meV_per_atom": 80, "magnetic_order": "none"}, "notes_on_the_results": {"notes": ["Within 1.5 eV of the Fermi level the density of states, per eV and atom and averaged over about 0.1 eV, is highest (0.34) at the lower end of that range. Within 1.5 eV of the Fermi level it is lowest (0.27) at +1.35 eV.", "The rest of the states lies in shells that aren't named, such as most elements' outer s, or in no orbital, as between the atoms. At the Fermi level it is so large that the named shells are a poor description. Most metals' empty p shells aren't projected on, so their neighbours' counts and shares take in part of that weight."]}, "run_times": {"this_property": ["Our DFT code, r²SCAN single point with density of states (7 atoms, 9×9×9 k-mesh, 17×17×17 k-mesh for the density of states): 14 s on 16 vCPUs (AMD EPYC)."]}}